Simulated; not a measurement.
{"formula": "Sc2Mg3", "space_group": "P4/mmm", "property": "electric field gradients and quadrupole couplings", "method": {"name": "r²SCAN", "program": "dft", "known_error": "In our tests on 74 crystals, none a known magnet or with a U, 83 quadrupole couplings lay typically 10% from the measured ones, but small ones can be far off, and in four salts with nearly degenerate d orbitals Fe's Mössbauer splittings were mostly 1.6 to 3 times too large."}, "notes": ["The gradients are for atoms at rest. Vzz is the tensor's principal value of largest size. A coupling is the size of eQVzz/h, for the isotope's tabulated quadrupole moment Q (Stone, IAEA, INDC(NDS)-0833, 2021). A site's number counts its element's sites in the structure's order.", "The gradients are those of the magnetic state, whose order, uneven filling of the orbitals or slight distortion can give a site a gradient or an asymmetry that the structure's symmetry forbids. Where it makes a site's atoms differ, the largest is given. An NQR line leaves out the hyperfine field of that order, which would split it."], "caution": "Some of these results are doubtful; see the notes after them.", "structure": {"cell": {"a": 3.564, "c": 18.193}, "sites": [["Sc", "2g", 0, 0, 0.2027], ["Sc", "2g", 0, 0, 0.3991], ["Mg", "1a", 0, 0, 0], ["Mg", "1d", 0.5, 0.5, 0.5], ["Mg", "2h", 0.5, 0.5, 0.0987], ["Mg", "2h", 0.5, 0.5, 0.3009]], "relaxed_in": "r²SCAN", "starting_structure": "a guess, made by putting other elements into another crystal's structure, and relaxing or resizing it with learned potentials"}, "values": {"sites": {"Sc1": {"Vzz_1e21_V_per_m2": 0.78, "asymmetry": 0.0, "Vzz_axis": "along c", "isotope": "45Sc", "quadrupole_coupling_size_MHz": 4.16, "highest_NQR_line_MHz": 0.891}, "Sc2": {"Vzz_1e21_V_per_m2": 0.53, "asymmetry": 0.0, "Vzz_axis": "along c", "isotope": "45Sc", "quadrupole_coupling_size_MHz": 2.8, "highest_NQR_line_MHz": 0.599}, "Mg1": {"Vzz_1e21_V_per_m2": -0.61, "asymmetry": 0.0, "isotope": "25Mg", "quadrupole_coupling_size_MHz": 2.92, "highest_NQR_line_MHz": 0.876}, "Mg2": {"Vzz_1e21_V_per_m2": -0.19, "asymmetry": 0.0, "isotope": "25Mg", "quadrupole_coupling_size_MHz": 0.915, "highest_NQR_line_MHz": 0.274}, "Mg3": {"Vzz_1e21_V_per_m2": -0.28, "asymmetry": 0.0, "isotope": "25Mg", "quadrupole_coupling_size_MHz": 1.36, "highest_NQR_line_MHz": 0.407}, "Mg4": {"Vzz_1e21_V_per_m2": 0.48, "asymmetry": 0.0, "isotope": "25Mg", "quadrupole_coupling_size_MHz": 2.29, "highest_NQR_line_MHz": 0.687}}}, "ground_state": {"method": "r²SCAN", "program": "dft", "energy_above_hull_meV_per_atom": 1, "magnetic_order": "antiferromagnetic"}, "notes_on_the_results": {"notes": ["At Mg1, Mg2, Mg3 and Mg4, a coarser mesh of k-points may change the gradient by up to a quarter, or by 0.04 × 10²¹ V/m² where it is small.", "The remaining notes are on the crystal's structure and ground state.", "DFT often gives a metal weak moments that the real one lacks, so this one's may not be real."]}, "run_times": {"this_property": ["r²SCAN single point with electric field gradients, 2 runs (20 atoms, spin-polarised): 24 s (196 k-points) and 45 s (400 k-points) on 16 vCPUs (AMD EPYC)."]}}